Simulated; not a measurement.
{"series": "Capture at the levels of Mn_Ga–v_N in wurtzite GaN", "what_changes": "the charge", "about": "These values are gathered from the members' own records, and the series may have further members that aren't given here. A pair of members is compared in the methods that have both. The methods disagree on it if two put it in opposite orders, each by more than any stated margin, and it's otherwise too close to tell if one is within that margin. Signs are counted likewise. A percentage is null where the mean size is within the margin. Agreement between methods doesn't show that they're right.", "quantities": [{"quantity": "the level above the valence band, in eV", "methods_and_checks": ["DFT, in supercells of 120 to 224 sites, with the screened hybrid HSE06, r²SCAN with 1/ε∞ of exact exchange (DD-r²SCAN), the middle-range hybrid HISS and plain r²SCAN. Each has its own band edges and its own curves, along the line between the two charges' minima. A small v is a vacancy. HSE06's levels passed their lab check, missing 55 measured ones, mostly in Si, Ge and GaN, by 0.13 eV on average (10% of the gap), while HISS's and r²SCAN's failed it. HSE06's differences within a host missed by 0.14 eV, nearly their own mean size, its only three in oxides were about 0.4 eV too shallow, and no gate oxide or silicon nitride was checked."], "members": [{"member": "(+3/+2)", "note": "Its own record has further notes. It's outside the gap in r²SCAN.", "HSE06": 0.4, "DD-r²SCAN": 0.6, "HISS": 0.85, "r²SCAN": -0.24}, {"member": "(+2/+1)", "note": "Its own record has further notes.", "HSE06": 0.63, "DD-r²SCAN": 0.78, "HISS": 0.72}, {"member": "(+1/0)", "note": "Its own record has further notes.", "HSE06": 0.84, "DD-r²SCAN": 0.99, "HISS": 0.93, "r²SCAN": 0.61}, {"member": "(0/-1)", "HSE06": 3.08, "DD-r²SCAN": 3.3, "HISS": 3.63, "r²SCAN": 2.31}], "agreement": {"margin": 0.03, "all methods": {"on_each_pair's_order": {"agree": 5}}, "DD-r²SCAN against HSE06": {"on_each_member's_sign": {"agree": 4, "disagree": 0}, "on_each_pair's_order": {"agree": 6, "disagree": 0}, "mean_difference": 0.18, "mean_absolute_difference_as_percent_of_the_mean_size": 14.5, "mean_absolute_difference_in_changes_between_members_as_percent_of_their_mean_size": 3.2}, "HISS against HSE06": {"on_each_member's_sign": {"agree": 4, "disagree": 0}, "on_each_pair's_order": {"agree": 5}, "mean_difference": 0.295, "mean_absolute_difference_as_percent_of_the_mean_size": 23.8, "mean_absolute_difference_in_changes_between_members_as_percent_of_their_mean_size": 21.1}, "r²SCAN against HSE06": {"on_each_pair's_order": {"disagree": 0}, "mean_difference": -0.547, "mean_absolute_difference_as_percent_of_the_mean_size": 38.0, "mean_absolute_difference_in_changes_between_members_as_percent_of_their_mean_size": 20.1}}}, {"quantity": "the mean of the two charges' relaxation energies, in eV", "methods_and_checks": ["DFT, in supercells of 120 to 224 sites, with the screened hybrid HSE06, r²SCAN with 1/ε∞ of exact exchange (DD-r²SCAN), the middle-range hybrid HISS and plain r²SCAN. Each has its own band edges and its own curves, along the line between the two charges' minima. A small v is a vacancy. These missed their lab check: 20 in HSE06, mostly in GaN, were too large by 0.17 eV on average (53% of their mean), as an offset and not a factor, though changes within a host were good to 28%."], "members": [{"member": "(+3/+2)", "note": "Its own record has further notes. r²SCAN's rests on an extended curve.", "HSE06": 0.79, "DD-r²SCAN": 0.81, "HISS": 0.86, "r²SCAN": 0.69}, {"member": "(+2/+1)", "note": "Its own record has further notes.", "HSE06": 0.71, "DD-r²SCAN": 0.69}, {"member": "(+1/0)", "note": "Its own record has further notes.", "HSE06": 0.7, "DD-r²SCAN": 0.68, "HISS": 0.67, "r²SCAN": 0.63}, {"member": "(0/-1)", "HSE06": 0.71, "DD-r²SCAN": 0.73, "HISS": 0.79, "r²SCAN": 0.66}]}, {"quantity": "the classical barrier to capturing an electron, in eV, where the level is in the gap and the curves give one under 2.5", "methods_and_checks": ["DFT, in supercells of 120 to 224 sites, with the screened hybrid HSE06, r²SCAN with 1/ε∞ of exact exchange (DD-r²SCAN), the middle-range hybrid HISS and plain r²SCAN. Each has its own band edges and its own curves, along the line between the two charges' minima. A small v is a vacancy. These missed their lab check: half of 16 in HSE06 were 0.12 to 2.3 eV where the measured activation energy is under 0.09, so a high one doesn't show that the real capture is slow."], "members": [{"member": "(+3/+2)", "note": "Its own record has further notes. HSE06's rests on an extended curve."}, {"member": "(+2/+1)", "note": "Its own record has further notes. HSE06's, DD-r²SCAN's and HISS's rest on an extended curve."}, {"member": "(+1/0)", "note": "Its own record has further notes."}, {"member": "(0/-1)", "DD-r²SCAN": 0.04, "HISS": 0.04}]}, {"quantity": "the classical barrier to capturing a hole, in eV, where the level is in the gap and the curves give one under 2.5", "methods_and_checks": ["DFT, in supercells of 120 to 224 sites, with the screened hybrid HSE06, r²SCAN with 1/ε∞ of exact exchange (DD-r²SCAN), the middle-range hybrid HISS and plain r²SCAN. Each has its own band edges and its own curves, along the line between the two charges' minima. A small v is a vacancy. These missed their lab check: half of 16 in HSE06 were 0.12 to 2.3 eV where the measured activation energy is under 0.09, so a high one doesn't show that the real capture is slow."], "members": [{"member": "(+3/+2)", "note": "Its own record has further notes.", "HSE06": 0.05, "DD-r²SCAN": 0.01, "HISS": 0.0}, {"member": "(+2/+1)", "note": "Its own record has further notes. DD-r²SCAN's rests on an extended curve.", "HSE06": 0.0, "DD-r²SCAN": 0.01, "HISS": 0.0}, {"member": "(+1/0)", "note": "Its own record has further notes. HSE06's, DD-r²SCAN's, HISS's and r²SCAN's rest on an extended curve.", "HSE06": 0.03, "HISS": 0.04, "r²SCAN": 0.0}, {"member": "(0/-1)"}]}]}